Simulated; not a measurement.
{"formula": "La", "space_group": "P6_3/mmc", "property": "relaxed structure and ground state", "method": {"name": "r²SCAN0", "program": "dft", "in_general": "The crystal is relaxed with density functional theory in a plane-wave PAW code, using r²SCAN0, a hybrid of r²SCAN with a quarter of exact exchange, with spin. DFT starts from a learned potential's guess (PET-MAD or PET-OMat) where that lies near the starting structure, and from the starting structure too where the guess goes far. A few collinear magnetic orders are tried wherever a moment survives, and the relaxation keeps the starting symmetry unless such an order lowers it. All this is at 0 K, for perfectly ordered crystals, without zero-point energy, spin–orbit coupling, a Hubbard U or long-range dispersion forces. Here r²SCAN relaxes each crystal first and searches its magnetic orders. r²SCAN0 then relaxes it again on a coarser k-mesh, and its energy is corrected to the usual mesh by the change that r²SCAN shows between the two. In HSE06, where we tested it, that leaves an error of about 2 meV per atom in an insulator, and up to 20 in a metal. Where both functionals give a crystal no moments and a gap of over 0.15 eV, and r²SCAN shows that the coarser mesh displaces its structure, that is corrected in the same way."}, "notes": ["Formation energy: 0.000 eV per atom, from double hcp La (space group P6_3/mmc).", "r²SCAN0 began from r²SCAN's result, and ran on a coarser k-mesh. Its energy is corrected to the usual mesh by the change that r²SCAN shows between the two, which in a metal leaves it uncertain by 5 to 20 meV per atom."], "structure": {"cell": {"a": 3.846, "c": 12.338}, "sites": [["La", "2a", 0, 0, 0], ["La", "2c", "1/3", "2/3", 0.25]], "relaxed_in": "r²SCAN0", "starting_structure": "a measured one from the Crystallography Open Database", "before_relaxation": {"space_group": "P6_3/mmc", "cell": {"a": 3.77, "c": 12.159}, "sites": [["La", "2a", 0, 0, 0], ["La", "2c", "1/3", "2/3", 0.25]]}}, "values": {"volume_Å3_per_atom": 39.5, "density_g_per_cm3": 5.84, "formation_energy_eV_per_atom": 0.0, "band_gap_eV": 0.0, "magnetic_order": "none"}, "measured": ["Measured at an unlisted temperature: a = 3.770 Å and c = 12.159 Å (Wyckoff, Crystal Structures, volume 1, 1963; COD 9008525). The relaxed volume is 5.6% larger."], "notes_on_the_results": {"notes": ["Relaxed La: space group P6_3/mmc, 4 atoms in the primitive cell, 39.50 Å³ per atom, 5.84 g/cm³", "Neighbours: La1 has 12 La (6 at 3.80 and 6 at 3.85 Å) [cuboctahedron]. La2 has 12 La (6 at 3.80 and 6 at 3.85 Å) [anticuboctahedron].", "Magnetism: no moments. No lower state with moments came from a search in r²SCAN.", "r²SCAN had relaxed the crystal to 37.26 Å³ per atom.", "Band gap (r²SCAN0): none, so it is a metal."]}, "run_times": {"this_calculation": ["r²SCAN single point, 5 runs (4 atoms): from 2 s (192 k-points) to 23 s (243 k-points, spin-polarised, light settings) on 4 vCPUs, summing to 45 s.", "r²SCAN relaxation (4 atoms, 400 k-points, 5 steps): 11 s on 4 vCPUs (AMD EPYC).", "r²SCAN relaxation (4 atoms, 1,800 k-points, 4 steps): 9 s on 16 vCPUs (AMD EPYC).", "r²SCAN0 relaxation (4 atoms, 192 k-points, 5 steps): 1.8 min on 16 vCPUs (AMD EPYC).", "Together these used 35 vCPU-minutes."]}}